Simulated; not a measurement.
{"formula": "BaSnP2", "space_group": "I-42d", "property": "Bader charges", "method": {"name": "r²SCAN+rVV10, with Bader's analysis of the density", "program": "our DFT code", "known_error": "In our tests on over 100 crystals, our DFT code's and VASP's mean charges of an element differed by 0.01 e in the median, and by about 0.3 e at most, in perchlorates, where our DFT code's match a calculation with all the electrons."}, "notes": ["A Bader charge is not an oxidation state: in a salt it's usually smaller, and in an alloy it also counts how the atoms share the space.", "Our own script averages the atoms' charges, and gives any maximum of the density on a bond between two like atoms of a non-metal or metalloid to those atoms.", "The values leave out spin–orbit coupling."], "caution": "The crystal's structure or ground state is in some doubt; see the notes after the results.", "structure": {"cell": {"a": 7.451, "c": 8.282}, "sites": [["Ba", "4a", 0, 0, 0], ["Sn", "4b", 0, 0, 0.5], ["P", "8d", 0.3235, 0.25, 0.125]], "relaxed_in": "r²SCAN+rVV10", "starting_structure": "a calculated one from the Alexandria database"}, "values": {"mean_charges_e": {"Ba": 1.4, "Sn": 0.96, "P": -1.18}, "mean_basin_volumes_Å3": {"Ba": 28.5, "Sn": 21.9, "P": 32.3}}, "ground_state": {"method": "r²SCAN+rVV10", "program": "our DFT code", "energy_above_hull_meV_per_atom": 66, "magnetic_order": "none"}, "notes_on_the_results": {"notes": ["The remaining notes are on the crystal's structure and ground state.", "At its size, the gap in r²SCAN+rVV10 is typically 20 to 40% too narrow, by our tests, and can be under half the real one."]}, "run_times": {"this_property": ["Our DFT code, r²SCAN+rVV10 single point with Bader charges (8 atoms, 192 k-points): 28 s on 4 vCPUs (Intel Xeon)."]}}